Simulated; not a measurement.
{"formula": "Ca2MnHfO6", "space_group": "P2_1/c", "property": "dielectric response", "method": {"name": "r²SCAN+U (U = 1.7 eV on Mn) finite displacements for the vibrations and the Born charges, by forces and Berry phases, and HSE06 perturbation theory for the electronic permittivity, at 0 K, in its magnetic order", "program": "dft", "known_error": "In our tests of this method on magnetic insulators in which HSE06 gave a value, most of them with a U, the electronic permittivity was typically 5% from the measured one (12 crystals, whose mean errors reached 10%), and the static one typically 7% (15, many measured at room temperature, whose mean errors reached 21%)."}, "notes": ["Perturbation theory here doesn't take r²SCAN with spin, so the electronic permittivity is HSE06's, on the same structure.", "The indices and the reflectance, at normal incidence, hold well below the gap and above the vibrations, and the polarisability is by Clausius and Mossotti's relation. A single permittivity is a mean over directions, and the single index and the reflectance follow from the mean electronic permittivity. The principal indices are listed lowest first, and the birefringence is their spread.", "Tensors have x along a and y in the plane of a and b, and a Born tensor is that of the atom at its site's listed position, with a row for each direction of the field. An element's sites are numbered in the structure's order.", "The listed frequencies are harmonic, at Γ and transverse, with each degenerate set given once. Stability away from Γ wasn't calculated.", "The values leave out spin–orbit coupling.", "The remaining notes are on the crystal's structure and ground state.", "In our tests on oxides, the gap in r²SCAN with a U missed measured ones by 0.5 eV on average, and was about as often too wide as too narrow.", "r²SCAN+U can choose the wrong magnetic order, or give one to a crystal that really has none."], "caution": "The crystal's structure or ground state is in some doubt; see the notes after the results.", "structure": {"cell": {"a": 5.414, "b": 5.51, "c": 9.392, "beta": 124.86}, "sites": [["Ca", "4e", 0.2388, 0.0438, 0.7489], ["Mn", "2a", 0, 0, 0], ["Hf", "2d", 0.5, 0, 0.5], ["O", "4e", 0.1525, 0.2178, 0.4564], ["O", "4e", 0.2385, 0.6993, 0.4566], ["O", "4e", 0.3222, 0.0228, 0.2394]], "relaxed_in": "r²SCAN+U (U = 1.7 eV on Mn)", "starting_structure": "a calculated one from the Alexandria database"}, "values": {"static_permittivity": 23.1, "electronic_permittivity": 4.88, "ionic_permittivity": 18.2, "refractive_index": 2.21, "principal_refractive_indices": [2.203, 2.205, 2.219], "birefringence": 0.016, "reflectance_below_the_gap": 0.142, "electronic_polarisability_Å3_per_formula_unit": 15.5, "static_permittivity_tensor": [[22.4, 0, 0.3], [0, 22.9, 0], [0.3, 0, 24.1]], "electronic_permittivity_tensor": [[4.85, 0, 0], [0, 4.92, 0], [0, 0, 4.86]], "born_charges_e": [{"site": "Ca", "mean": 2.44, "tensor": [[2.47, 0.13, -0.05], [0.2, 2.43, -0.03], [0.02, -0.07, 2.41]]}, {"site": "Mn", "mean": 4.79, "tensor": [[4.73, 0.33, -0.48], [-0.27, 4.85, 0.07], [0.42, 0.14, 4.78]]}, {"site": "Hf", "mean": 6.37, "tensor": [[6.33, 0.63, 0.91], [-0.55, 6.41, -0.05], [-0.72, -0.26, 6.35]]}, {"site": "O1", "mean": -2.66, "tensor": [[-3.04, 1.41, 0], [1.54, -3.28, -0.11], [0.08, -0.14, -1.66]]}, {"site": "O2", "mean": -2.68, "tensor": [[-3.18, -1.51, -0.01], [-1.46, -3.2, -0.06], [0.1, -0.03, -1.67]]}, {"site": "O3", "mean": -2.67, "tensor": [[-1.79, 0, -0.15], [0.13, -1.58, -0.06], [-0.05, 0.02, -4.64]]}], "infrared_active_frequencies_cm-1": [101, 108, 148, 153, 167, 182, 184, 204, 215, 231, 233, 241, 257, 267, 280, 302, 319, 320, 332, 352, 388, 404, 411, 413, 449, 456, 495, 522, 537, 539, 543, 550, 559], "permittivity_that_each_adds": [0.05, 0.16, 0.06, 0.06, 1.31, 0.23, 0.44, 0.09, 0.01, 2.6, 3.41, 2.93, 0.21, 0.61, 0.1, 0.05, 0.16, 0.18, 0.18, 0.25, 0.0, 0.83, 0.96, 1.12, 0.02, 0.06, 0.02, 0.0, 0.23, 0.48, 0.06, 0.77, 0.59], "other_optical_frequencies_cm-1": [152, 169, 183, 195, 197, 201, 227, 236, 254, 282, 312, 339, 357, 383, 444, 450, 456, 482, 598, 603, 605, 743, 767, 792], "highest_polar_longitudinal_frequency_cm-1": 766}, "ground_state": {"method": "r²SCAN+U", "program": "dft", "energy_above_hull_meV_per_atom": 5, "magnetic_order": "antiferromagnetic"}, "notes_on_the_results": {"notes": ["Of the 18.2 that the ions add to the mean permittivity, 3.41 comes from the vibration at 233 cm⁻¹ (kinetic energy 52% O and 33% Hf), 2.93 from that at 241 cm⁻¹ (50% O, 30% Hf and 16% Mn) and 2.60 from that at 231 cm⁻¹ (56% O, 20% Mn and 20% Hf). The lowest vibration that adds 0.1 or more is at 108 cm⁻¹ (75% Hf and 14% Ca), and adds 0.16. The polar vibrations' mean frequency, weighted by what each adds and taken over inverse squares, is 248 cm⁻¹.", "The lowest optical vibration's kinetic energy is 70% Hf, 14% Ca and 11% O, and the highest one's 100% O.", "The structure's symmetry forbids piezoelectricity.", "For comparison, the crystal was relaxed again and calculated wholly in PBEsol, with a U of 3.9 eV on Mn. Its volume there is 0.8% smaller. Its gap on the k-mesh is then 2.12 eV. That gives a mean electronic permittivity of 5.95 and a static one of 23.8, with the lowest vibration at 98 cm⁻¹. That relaxation, and any run in PBEsol with phonons or Berry phases, count in this record's times, but not in its values.", "The remaining notes are on the crystal's structure and ground state.", "In rougher runs, whose k-points may differ, another magnetic order lies only 0.9 meV per Mn above the one that is given, and has a gap in r²SCAN+U that is about 0.3 eV wider."]}, "run_times": {"this_property": ["r²SCAN+U finite-difference Γ-point phonons with their ground state (20 atoms, 72 k-points, spin-polarised): 8.7 min on 16 vCPUs (AMD EPYC).", "r²SCAN+U single point with Berry-phase polarisation, 31 runs (20 atoms, 144 k-points, spin-polarised): 27 to 49 s each on 16 vCPUs (AMD EPYC), summing to 20 min.", "HSE06 single point (20 atoms, 24 k-points, spin-polarised): 36 s on 16 vCPUs (AMD EPYC).", "HSE06 DFPT permittivity and Born charges with their ground state (20 atoms, 24 k-points, further k-points of its own for the field's response, spin-polarised): 19 min on 32 vCPUs (AMD EPYC).", "PBEsol+U single point (20 atoms, 36 k-points, spin-polarised): 22 s on 4 vCPUs (AMD EPYC).", "PBEsol+U single point (20 atoms, 200 k-points, spin-polarised): 22 s on 16 vCPUs (AMD EPYC).", "PBEsol+U relaxation (20 atoms, 36 k-points, spin-polarised, 5 steps): 12 s on 16 vCPUs (AMD EPYC).", "PBEsol+U single point with band energies, 2 runs (20 atoms, 200 k-points, spin-polarised): 30 s (bands at 39 k-points) and 35 s (bands at 152 k-points) on 16 vCPUs (AMD EPYC).", "PBEsol+U DFPT Γ-point phonons, permittivity and Born charges with their ground state (20 atoms, 72 k-points, further k-points of its own for the field's response, spin-polarised): 5.8 min on 16 vCPUs (AMD EPYC).", "Together these used 20 vCPU-hours."]}}